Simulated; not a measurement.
{"material": "monolayer MoSSe (Se side down) on ZrSiTe", "family": "contacts to monolayer semiconductors", "design": {"channel": "Se-down-MoSSe", "contact": "ZrSiTe", "face": null}, "system": "monolayer MoSSe (Se side down) on ZrSiTe", "channel": "MoSSe (Se side down)", "contact": "ZrSiTe", "contact_structure": "ZrSiS type", "contact_face": "(001)", "method": "One unstrained sheet on a slab of the contact, relaxed in r²SCAN+rVV10 by our DFT code, with 0.1 eV of Gaussian smearing, from a structure that the learned potential PET-MAD had chosen and relaxed. The free sheet's HSE06 band edges, with spin–orbit shifts from r²SCAN in VASP, are placed by the electrostatic potential at the sheet's innermost atoms. The values are the cells' weighted mean.", "check_against_measurements": {"summary": "Against published spectra of 18 monolayers on clean conductors (such as those of Bruix et al.), hole barriers were 0.20 eV off (root mean square, and 0.64 at worst), and the change from one channel to another 0.13 eV off, while three monolayer transistors' electron barriers (Xing et al. and Liu et al.) were 0.16 to 0.63 eV under the calculated ones. The change from one contact to another is much less sure: in those spectra it was 0.23 eV off, no better than predicting no change (0.20), and in devices, mostly of thicker flakes that were calculated as one sheet, it was 0.34 eV off against 0.42, a gain that rests on one laboratory's series, with only 5 of 14 large calculated changes measured at half their size or more. One more measured contact gave no result, as its relaxation didn't settle. A later comparison, with one spectrum each of MoSSe, WSSe, PtTe₂, phosphorene, arsenene and PbI₂ (such as that of Sakano et al.), was worse: their hole barriers were 0.38 eV off (0.73 for phosphorene), and a change of channel 0.41 eV, against 0.73 for predicting none. Beyond those, only the dichalcogenides of Mo and W, PtSe₂, InSe and GaSe were compared. The other properties, the metallic compounds and most of the other contacts weren't.", "properties": {"electron barrier": {"bar": "missed, with an error of 0.23 eV in a change of contact in spectra, against 0.20 for predicting no change, though it met the bar in devices and, over all the spectra, for a change of channel", "least_change_taken_as_resolved": "0.45 eV"}, "hole barrier": {"bar": "missed, with an error of 0.23 eV in a change of contact in spectra, against 0.20 for predicting no change, though it met the bar in devices and, over all the spectra, for a change of channel", "least_change_taken_as_resolved": "0.45 eV"}}, "failed": {"a barrier's change between two contacts, against spectra": "an error in a change of 0.23 eV, against a bar of 0.40 and 0.20 for predicting no change, though it beat that against devices"}}, "limits": "This is an ideal, clean and static contact to an undoped sheet, unlike a metal that is evaporated straight onto one. The free sheet's edges are moved rigidly, which leaves out the contact's screening of the gap and the mixing of their states. Barriers read from transistors can be far lower. Only pure Fe, Co and Ni have spin, and no charge density wave is looked for, though a contact's free top layer can relax into one. The sheet can shift one thin slab's work function by up to about 0.3 eV.", "notes": ["its edges are moved with the potential at its middle, so once carriers enter a band that lies on one side, the barriers can be off by about 0.3 eV"], "definitions": "The electron barrier is the sheet's conduction edge less the Fermi level, and the hole barrier the Fermi level less its valence edge. The spacing is between the two facing planes of atoms. The work of separation parts the two without letting either relax.", "free_sheet": {"structure": "Janus 2H", "lattice_A": [3.237, 3.237], "ionisation_energy_eV": 5.588, "electron_affinity_eV": 3.641}, "values": {"electron_barrier_eV": 1.314, "hole_barrier_eV": 0.633, "work_function_of_slab_underside_eV": 4.911, "vacuum_level_change_on_adding_sheet_eV": 0.787, "rigid_work_of_separation_J_per_m2": 0.293, "spacing_between_outer_planes_A": 3.587}, "cells": [{"contact_thickness": "1 layer", "contact_strains": [0.0206, -0.018], "area_A2": 136.09, "weight": 1, "values": {"electron_barrier_eV": 1.314, "hole_barrier_eV": 0.633, "work_function_of_slab_underside_eV": 4.911, "vacuum_level_change_on_adding_sheet_eV": 0.787, "rigid_work_of_separation_J_per_m2": 0.293, "spacing_between_outer_planes_A": 3.587}, "largest_force_eV_per_A": 0.019, "structure_from_learned_potential": {"cell_A": [[-3.237, 11.212, 0.0], [-11.328, -2.803, 0.0], [0.0, 0.0, 27.973]], "symbols": ["Mo", "S", "Se", "Mo", "S", "Se", "Mo", "S", "Se", "Mo", "S", "Se", "Mo", "S", "Se", "Mo", "S", "Se", "Mo", "S", "Se", "Mo", "S", "Se", "Mo", "S", "Se", "Mo", "S", "Se", "Mo", "S", "Se", "Mo", "S", "Se", "Mo", "S", "Se", "Mo", "S", "Se", "Mo", "S", "Se", "Te", "Te", "Te", "Te", "Te", "Te", "Te", "Te", "Te", "Te", "Zr", "Zr", "Zr", "Zr", "Zr", "Zr", "Zr", "Zr", "Zr", "Zr", "Si", "Si", "Si", "Si", "Si", "Si", "Si", "Si", "Si", "Si", "Si", "Si", "Si", "Si", "Si", "Si", "Si", "Si", "Si", "Si", "Zr", "Zr", "Zr", "Zr", "Zr", "Zr", "Zr", "Zr", "Zr", "Zr", "Te", "Te", "Te", "Te", "Te", "Te", "Te", "Te", "Te", "Te"], "positions_A": [[-11.214, -0.034, 19.438], [-11.206, 1.838, 20.963], [-11.222, 1.833, 17.757], [-12.833, 2.768, 19.443], [-12.825, 4.641, 20.967], [-12.837, 4.632, 17.762], [-14.45, 5.571, 19.445], [-14.445, 7.444, 20.969], [-14.45, 7.433, 17.762], [-7.976, -0.032, 19.421], [-7.979, 1.836, 20.952], [-7.972, 1.838, 17.735], [-9.594, 2.771, 19.422], [-9.594, 4.639, 20.952], [-9.595, 4.641, 17.736], [-11.212, 5.574, 19.426], [-11.21, 7.443, 20.954], [-11.218, 7.444, 17.741], [-12.831, 8.376, 19.431], [-12.826, 10.247, 20.959], [-12.839, 10.246, 17.749], [-4.74, -0.028, 19.434], [-4.745, 1.839, 20.964], [-4.729, 1.845, 17.757], [-6.358, 2.773, 19.429], [-6.364, 4.64, 20.959], [-6.345, 4.646, 17.753], [-7.977, 5.575, 19.424], [-7.983, 7.442, 20.956], [-7.965, 7.447, 17.746], [-9.595, 8.377, 19.422], [-9.6, 10.244, 20.953], [-9.587, 10.248, 17.741], [-1.501, -0.033, 19.444], [-1.502, 1.837, 20.972], [-1.501, 1.831, 17.76], [-3.118, 2.773, 19.442], [-3.124, 4.641, 20.973], [-3.12, 4.64, 17.76], [-4.738, 5.578, 19.44], [-4.744, 7.444, 20.972], [-4.738, 7.449, 17.76], [-6.358, 8.381, 19.437], [-6.363, 10.248, 20.968], [-6.353, 10.255, 17.759], [-6.309, 9.242, 14.026], [-4.205, 6.163, 14.033], [-2.105, 3.086, 14.033], [-0.001, 0.007, 14.026], [-9.387, 7.285, 14.032], [-7.285, 4.199, 14.027], [-5.181, 1.113, 14.022], [-12.458, 5.332, 14.02], [-10.352, 2.244, 14.024], [-8.25, -0.842, 14.031], [-6.794, 6.72, 12.644], [-4.692, 3.64, 12.644], [-2.588, 0.558, 12.644], [-3.72, 8.687, 12.644], [-9.87, 4.764, 12.642], [-7.765, 1.677, 12.642], [-5.661, -1.409, 12.642], [-12.944, 2.802, 12.644], [-10.842, -0.28, 12.643], [-11.974, 7.85, 12.642], [-5.258, 7.707, 10.516], [-3.154, 4.625, 10.516], [-1.05, 1.542, 10.516], [-13.511, 6.868, 10.515], [-8.332, 5.745, 10.515], [-6.228, 2.662, 10.515], [-4.125, -0.422, 10.515], [-11.407, 3.784, 10.515], [-9.304, 0.7, 10.515], [-10.436, 8.829, 10.515], [-7.848, 8.266, 10.525], [-5.744, 5.184, 10.525], [-3.641, 2.101, 10.526], [-4.774, 10.23, 10.526], [-10.924, 6.306, 10.524], [-8.819, 3.222, 10.524], [-6.715, 0.138, 10.524], [-2.67, 7.147, 10.525], [-11.895, 1.261, 10.525], [-9.791, -1.822, 10.525], [-6.312, 9.25, 8.398], [-4.208, 6.167, 8.398], [-2.104, 3.083, 8.398], [0.0, 0.0, 8.398], [-9.386, 7.288, 8.398], [-7.282, 4.204, 8.398], [-5.179, 1.121, 8.398], [-12.461, 5.326, 8.398], [-10.357, 2.242, 8.398], [-8.254, -0.841, 8.398], [-6.797, 6.727, 7.0], [-4.693, 3.644, 7.0], [-2.589, 0.561, 7.0], [-3.722, 8.689, 7.0], [-9.872, 4.765, 7.0], [-7.768, 1.682, 7.0], [-5.664, -1.402, 7.0], [-12.947, 2.803, 7.0], [-10.843, -0.28, 7.0], [-11.976, 7.848, 7.0]]}, "structure_after_dft": {"cell_A": [[-3.237, 11.212, 0.0], [-11.328, -2.803, 0.0], [0.0, 0.0, 27.973]], "symbols": ["Mo", "S", "Se", "Mo", "S", "Se", "Mo", "S", "Se", "Mo", "S", "Se", "Mo", "S", "Se", "Mo", "S", "Se", "Mo", "S", "Se", "Mo", "S", "Se", "Mo", "S", "Se", "Mo", "S", "Se", "Mo", "S", "Se", "Mo", "S", "Se", "Mo", "S", "Se", "Mo", "S", "Se", "Mo", "S", "Se", "Te", "Te", "Te", "Te", "Te", "Te", "Te", "Te", "Te", "Te", "Zr", "Zr", "Zr", "Zr", "Zr", "Zr", "Zr", "Zr", "Zr", "Zr", "Si", "Si", "Si", "Si", "Si", "Si", "Si", "Si", "Si", "Si", "Si", "Si", "Si", "Si", "Si", "Si", "Si", "Si", "Si", "Si", "Zr", "Zr", "Zr", "Zr", "Zr", "Zr", "Zr", "Zr", "Zr", "Zr", "Te", "Te", "Te", "Te", "Te", "Te", "Te", "Te", "Te", "Te"], "positions_A": [[-11.209, -0.031, 19.37], [-11.195, 1.842, 20.887], [-11.228, 1.832, 17.677], [-12.828, 2.772, 19.38], [-12.815, 4.646, 20.895], [-12.842, 4.63, 17.686], [-14.446, 5.575, 19.383], [-14.437, 7.449, 20.899], [-14.452, 7.433, 17.688], [-7.973, -0.03, 19.334], [-7.975, 1.837, 20.859], [-7.972, 1.842, 17.638], [-9.592, 2.773, 19.338], [-9.587, 4.642, 20.861], [-9.596, 4.643, 17.64], [-11.21, 5.576, 19.346], [-11.2, 7.446, 20.867], [-11.22, 7.445, 17.648], [-12.827, 8.379, 19.357], [-12.815, 10.25, 20.877], [-12.844, 10.246, 17.662], [-4.74, -0.024, 19.357], [-4.748, 1.842, 20.884], [-4.722, 1.851, 17.675], [-6.356, 2.778, 19.348], [-6.367, 4.642, 20.876], [-6.336, 4.652, 17.664], [-7.972, 5.579, 19.339], [-7.984, 7.443, 20.868], [-7.957, 7.452, 17.652], [-9.591, 8.38, 19.334], [-9.599, 10.245, 20.862], [-9.583, 10.253, 17.642], [-1.498, -0.03, 19.38], [-1.496, 1.841, 20.901], [-1.5, 1.832, 17.686], [-3.116, 2.776, 19.376], [-3.122, 4.644, 20.901], [-3.116, 4.644, 17.683], [-4.736, 5.581, 19.371], [-4.745, 7.448, 20.897], [-4.734, 7.454, 17.682], [-6.357, 8.385, 19.365], [-6.366, 10.252, 20.892], [-6.348, 10.261, 17.68], [-6.308, 9.236, 14.079], [-4.206, 6.16, 14.09], [-2.107, 3.088, 14.09], [-0.004, 0.011, 14.079], [-9.39, 7.288, 14.084], [-7.288, 4.2, 14.075], [-5.18, 1.11, 14.071], [-12.46, 5.336, 14.071], [-10.352, 2.248, 14.076], [-8.25, -0.838, 14.084], [-6.797, 6.722, 12.711], [-4.693, 3.642, 12.712], [-2.589, 0.56, 12.712], [-3.722, 8.688, 12.712], [-9.873, 4.768, 12.709], [-7.768, 1.679, 12.708], [-5.663, -1.408, 12.709], [-12.947, 2.804, 12.712], [-10.844, -0.275, 12.711], [-11.977, 7.855, 12.71], [-5.259, 7.707, 10.577], [-3.156, 4.625, 10.578], [-1.053, 1.543, 10.578], [-13.514, 6.869, 10.577], [-8.335, 5.746, 10.575], [-6.231, 2.662, 10.576], [-4.126, -0.422, 10.576], [-11.409, 3.785, 10.576], [-9.305, 0.701, 10.576], [-10.438, 8.83, 10.575], [-7.848, 8.267, 10.59], [-5.744, 5.184, 10.59], [-3.64, 2.101, 10.591], [-4.774, 10.231, 10.591], [-10.924, 6.308, 10.589], [-8.82, 3.224, 10.589], [-6.716, 0.139, 10.589], [-2.671, 7.148, 10.591], [-11.896, 1.263, 10.591], [-9.792, -1.82, 10.59], [-6.312, 9.25, 8.455], [-4.208, 6.167, 8.455], [-2.104, 3.083, 8.455], [0.0, 0.0, 8.455], [-9.386, 7.288, 8.455], [-7.282, 4.204, 8.455], [-5.179, 1.121, 8.455], [-12.461, 5.326, 8.455], [-10.357, 2.242, 8.455], [-8.254, -0.841, 8.455], [-6.797, 6.727, 7.082], [-4.693, 3.644, 7.082], [-2.589, 0.561, 7.082], [-3.722, 8.689, 7.082], [-9.872, 4.765, 7.082], [-7.768, 1.682, 7.082], [-5.664, -1.402, 7.082], [-12.947, 2.803, 7.082], [-10.843, -0.28, 7.082], [-11.976, 7.848, 7.082]]}}], "notes_on_the_results": {"notes": ["the sheet is polar, so its ionisation energy and affinity are those of the side that faces the contact; on the free sheet's far side the vacuum level differs from that side's by +0.74 eV, in r²SCAN"]}, "run_times": ["starting structure from the learned potential PET-MAD (105 atoms): 43 s on 16 vCPUs (AMD EPYC).", "r²SCAN+rVV10 relaxation in our DFT code (105 atoms): 716 s on 60 vCPUs (Intel Xeon).", "r²SCAN+rVV10 single point in our DFT code (105 atoms): 207 s on 60 vCPUs (Intel Xeon).", "r²SCAN+rVV10 single points on the whole and its two parts in our DFT code (105 atoms): 178 s on 60 vCPUs (Intel Xeon)."]}